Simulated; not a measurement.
{"material": "amorphous Ge₃₁As₁₄Se₅₅", "nominal_atomic_percent": {"As": 14.0, "Ge": 31.0, "Se": 55.0}, "how_its_cells_were_made": "A learned potential (a NEP) cooled 6 melts of about 100 atoms (starting temperature 1200 K) at 0.7 K/ps, under 0.3 GPa, and another, PET-MAD, annealed them. VASP, in r²SCAN+rVV10 without spin, then relaxed each glass's atoms and volume at 0 K. The melts were cooled under a load, which was chosen to bring six trial glasses near their measured densities. So fast a quench leaves more disorder than a real glass has, and the composition may really crystallise or unmix.", "cells": 6, "density": {"method": "The volume that VASP's r²SCAN+rVV10 gave after the learned potential's quench.", "known_error": "It was about 4% under the measured density in 32 chalcogenide glasses and films.", "g_per_cm3": 4.48}, "thermal_conductivity": {"method": "Calculated by the harmonic theory of Allen and Feldman, in r²SCAN+rVV10 without spin, by our plane-wave PAW DFT code. That relaxed each cell's atoms again at its volume, to 0.003 eV/Å, and found its force constants by perturbation theory, at 300 eV and Γ. They were interpolated to 4×4×4 wavevectors, with the long-ranged forces of the Born charges. Those forces are left out in cells 1, 5 and 6, and the levels there are smeared by 0.05 eV. A mode's diffusivity sums its couplings to the others by the heat flux, and we gave that sum's delta function a Gaussian's standard deviation of 0.42 meV, which is four spacings of the lower half of the modes. The modes have Bose–Einstein statistics, and the structure is frozen at every temperature. Anharmonicity, the long free paths of sound waves, any electrons' heat and a film's interfaces are left out.", "known_error": "It usually reads low, and it failed its check on changes. For about 35 chalcogenide glasses and films at room temperature, it gave a median of about 0.75 of the measured value, and 0.6 to 1.15 for eight in ten. Most bulk selenides read about 0.7, as did Ge₂Sb₂Te₅, the best-measured film, while one laboratory's films and two Te-rich glasses mostly read high. It followed the changes among bulk Ge–Ga–Se glasses, but among like tellurides it did worse than assuming none. Other temperatures are unchecked, and many such glasses soften or crystallise below 600 K.", "numerical_tests": "In tests on about ten chalcogenide cells, another k-point moved the value at 300 K by up to 4%, and the recommended 500 eV by about 1% at most. Leaving out the Born charges' forces lowered it by 2 to 6%. VASP's force constants, with our own sum, gave 7% more in one cell. Twice the atoms moved GeSe₂'s by −1 ± 3%.", "at_300_k_w_per_m_k": 0.168, "its_standard_error_over_the_cells": 0.002, "by_cell_at_300_k_w_per_m_k": {"1": 0.166, "2": 0.161, "3": 0.17, "4": 0.177, "5": 0.17, "6": 0.164}, "thermal_diffusivity_at_300_k_mm2_per_s": 0.122, "by_temperature_w_per_m_k": {"100 K": 0.149, "150 K": 0.16, "200 K": 0.164, "250 K": 0.167, "300 K": 0.168, "400 K": 0.169, "500 K": 0.17, "600 K": 0.171}, "notes_on_the_results": {"cautions": ["Cell 1: Its response to a field was very uneven, or off by over 10% by the program's estimate, so it was run again without the field.", "Cell 5: Its response to a field was very uneven, or off by over 10% by the program's estimate, so it was run again without the field."]}}, "minimum_thermal_conductivity": {"method": "Cahill and Pohl's formula, for comparison, with the speeds of sound from Voigt's averages of VASP's r²SCAN+rVV10 elastic constants. For those a learned potential proposed how the ions follow a strain.", "known_error": "It reads high. For about 35 chalcogenides, the value at 300 K was a median 1.3 times the measured one, and 1.1 to 2.1 for eight in ten. Such cells' Young's moduli average about 14% under the measured ones, so the speeds are probably a little low.", "longitudinal_and_transverse_speeds_km_per_s": [2.55, 1.43], "at_300_k_w_per_m_k": 0.32, "at_high_temperature_w_per_m_k": 0.32}, "thermodynamics": {"method": "Our harmonic sums over the same r²SCAN+rVV10 modes of our DFT code, at constant volume.", "known_error": "They weren't checked against measurements. They leave out anharmonicity, expansion, the glass transition and the configurational entropy.", "heat_capacity_j_per_g_k": {"100 K": 0.219, "150 K": 0.266, "200 K": 0.289, "250 K": 0.301, "300 K": 0.308, "400 K": 0.316, "500 K": 0.32, "600 K": 0.322}, "vibrational_entropy_at_300_k_j_per_k_and_mole_of_atoms": 39.2, "zero_point_energy_mev_per_atom": 28.2}, "vibrations": {"method": "Our sums over the same harmonic r²SCAN+rVV10 modes and Allen–Feldman diffusivities of our DFT code, with the cells pooled. A participation ratio is 1 where all atoms share a mode's energy equally.", "known_error": "They weren't checked against measurements. In four cells of various glasses, VASP's wavenumbers agreed within about 5 cm⁻¹ (root mean square). So small a cell describes the lowest band poorly, and overstates a localised mode's participation ratio.", "columns": ["per cent of the modes", "their mean diffusivity in mm²/s", "per cent of the conductivity at 300 K", "their mean participation ratio at Γ", "per cent of the infrared intensity at Γ, by the Born charges of cells 2, 3 and 4"], "by_wavenumber_per_cm": {"0 to 20": [1.5, 0.636, 8.1, 0.41, 0.0], "20 to 40": [6.7, 0.341, 20.0, 0.48, 0.6], "40 to 60": [9.4, 0.244, 19.9, 0.46, 1.4], "60 to 80": [10.9, 0.186, 17.4, 0.46, 2.3], "80 to 100": [10.7, 0.147, 13.5, 0.47, 3.5], "100 to 120": [8.4, 0.107, 7.7, 0.43, 3.1], "120 to 140": [5.9, 0.067, 3.4, 0.32, 2.5], "140 to 160": [2.6, 0.028, 0.6, 0.16, 2.2], "160 to 180": [3.1, 0.018, 0.5, 0.1, 5.4], "180 to 200": [5.4, 0.022, 1.0, 0.14, 6.1], "200 to 220": [5.0, 0.019, 0.8, 0.12, 10.8], "220 to 240": [6.2, 0.027, 1.3, 0.15, 17.4], "240 to 260": [7.4, 0.036, 2.1, 0.2, 18.7], "260 to 280": [6.8, 0.039, 2.0, 0.19, 13.0], "280 to 300": [6.4, 0.028, 1.3, 0.16, 6.3], "300 to 320": [3.4, 0.02, 0.5, 0.09, 6.3], "320 to 340": [0.2, 0.015, 0.0, 0.05, 0.3]}}, "dielectric_response": {"method": "Perturbation theory in r²SCAN+rVV10 by our DFT code, on one shifted k-point, with the ions' part from the harmonic modes at Γ. One soft mode can dominate that part in a cell, so these are medians over cells 2, 3 and 4.", "known_error": "These weren't checked against measurements, and defect levels in a quenched cell's gap can inflate them. In 99 chalcogenide cells the electronic constant was a median 6% above that of a method in VASP, and the static one 9%. In cells 2 and 4, the program warned that the k-points may be too few for this response.", "electronic_dielectric_constant": 8.05, "static_dielectric_constant": 11.8, "mean_born_charges_e": {"As": 0.7, "Ge": 2.19, "Se": -1.43}}, "run_times": ["r²SCAN+rVV10 relaxation, perturbation theory with a field and Allen–Feldman sums in our DFT code, 5 runs (100 atoms): 827 to 960 s each on 16 vCPUs (AMD EPYC).", "r²SCAN+rVV10 relaxation, perturbation theory and Allen–Feldman sums in our DFT code, 3 runs (100 atoms): 864 to 948 s each on 16 vCPUs (AMD EPYC)."]}